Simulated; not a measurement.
{"formula": "Li2CeSnCl8", "space_group": "P-1", "property": "orbital make-up of the electronic states", "method": {"name": "r²SCAN+rVV10, with Löwdin's projections of the states", "program": "our DFT code", "known_error": "In our tests on 61 crystals, our DFT code and VASP agreed within 0.05 eV on a centre and 1 point on a share nine times in ten, but another choice of orbitals often changes a share by 10 to 60% of itself, and typically moves a centre by 0.1 eV, or by 0.3 for an early metal's d and 0.7 for a metal's p."}, "notes": ["Our DFT code projects the states on free atoms' orbitals, made orthogonal by Löwdin's method, and our own script averages over energy, so counts and shares are approximate.", "A shell's centre is the mean energy of the middle 80% of its filled states, over all its element's atoms, and its marks are the means around their 10% and 90% points. Its count includes its share of the bonds, so a formally empty shell has one too.", "Energies are from the valence-band top, and states are counted down to −12 eV, or −17 for Ce 5d, Sn 5s, Sn 5p and Cl 3p. A shell may have gaps between its marks, so its centre is a mean and needn't be a level. Weight in a distant band can pull a mark far out, and the centre too.", "The shares of the highest filled and the lowest empty state are means over any states that are degenerate with them. Those within 0.3 eV can differ, since a flatter band nearby can outweigh that state.", "The rest of the states lies in shells that aren't named, such as most elements' outer s, or in no orbital, as between the atoms. Most metals' empty p shells aren't projected on, so their neighbours' counts and shares take in part of that weight.", "The d shell of Ce is wide enough to take in part of the neighbours' states, so its weight in the filled states can be too high.", "These states are calculated without spin–orbit coupling, which would split Ce 4f and Sn 5p."], "caution": "The crystal's structure or ground state is in some doubt; see the notes after the results.", "structure": {"cell": {"a": 6.295, "b": 6.461, "c": 8.416, "alpha": 107.67, "beta": 90.14, "gamma": 101.54}, "sites": [["Li", "2i", 0.4539, 0.6454, 0.6739], ["Ce", "1a", 0, 0, 0], ["Sn", "1b", 0, 0, 0.5], ["Cl", "2i", 0.1134, 0.7684, 0.1829], ["Cl", "2i", 0.0996, 0.7425, 0.702], ["Cl", "2i", 0.3869, 0.2511, 0.0518], ["Cl", "2i", 0.4108, 0.2608, 0.5594]], "relaxed_in": "r²SCAN+rVV10", "starting_structure": "a calculated one from the Alexandria database"}, "values": {"filled_shells": {"Ce 5d": {"electrons_per_atom": 1.9, "centre_eV": null, "lower_mark_eV": null, "upper_mark_eV": -2.1}, "Ce 4f": {"electrons_per_atom": 1.0, "centre_eV": -1.86, "lower_mark_eV": -2.8, "upper_mark_eV": -0.1}, "Sn 5s": {"electrons_per_atom": 1.9, "centre_eV": -4.41, "lower_mark_eV": -7.3, "upper_mark_eV": -0.1}, "Sn 5p": {"electrons_per_atom": 1.3, "centre_eV": null, "lower_mark_eV": null, "upper_mark_eV": -2.6}, "Cl 3p": {"electrons_per_atom": 5.4, "centre_eV": -2.51, "lower_mark_eV": -3.7, "upper_mark_eV": -1.5}}, "shares_within_0.3_eV_of_the_valence_band_top_percent": {"Cl 3p": 54, "Sn 5s": 31, "Ce 4f": 9, "Ce 5d": 3, "the rest": 3}, "shares_within_0.3_eV_of_the_conduction_band_bottom_percent": {"Ce 4f": 96, "Cl 3p": 4}, "shares_of_the_highest_filled_state_percent": {"Cl 3p": 50, "Sn 5s": 29, "Ce 4f": 20, "the rest": 2}, "shares_of_the_lowest_empty_state_percent": {"Ce 4f": 100}}, "ground_state": {"method": "r²SCAN+rVV10", "program": "our DFT code", "energy_above_hull_meV_per_atom": 128, "magnetic_order": "none"}, "notes_on_the_results": {"notes": ["Part of Ce 5d lies far down, among the s bands, which pull its lower mark down to −14.9 eV, and can pull its centre too, which comes out at −4.98 eV, so neither is given as a value.", "Part of Sn 5p lies far down, among the s bands, which pull its lower mark down to −14.6 eV, and can pull its centre too, which comes out at −5.03 eV, so neither is given as a value.", "The remaining notes are on the crystal's structure and ground state.", "In r²SCAN+rVV10, a gap as narrow as this crystal's is often half the real one, or less."]}, "run_times": {"this_property": ["Our DFT code, r²SCAN+rVV10 single point with density of states (12 atoms, 100 k-points, 567-point k-mesh for the density of states): 54 s on 16 vCPUs (Intel Xeon)."]}}